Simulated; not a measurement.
{"formula": "Sr3Si2As4", "space_group": "C2/c", "property": "point defect", "of": {"defect": "Se on As's site", "site": ["As", "8f", 0.245, 0.4334, 0.2523]}, "method": {"name": "HSE06 supercell at one k-point, with the atoms held where r²SCAN+rVV10 left them after a search in PBEsol, and corrected for its size", "program": "VASP 6.6.1, with our DFT code for the band gap and the permittivities, and pydefect 0.10.1 for the correction", "known_error": "Twenty donors' levels were 0.13 eV from measured ones on average, but the eight deeper than 0.1 eV were 0.3 off and the worst 1.2."}, "notes": ["Charges from +1 to −1 were calculated, in a supercell of 54 atoms whose images lie 10.5 Å apart. There, at one mean-value k-point, away from Γ, VASP relaxed eleven defect structures with PBEsol, and then, with r²SCAN+rVV10, the best at each charge that the defect held. A relaxation stops, often at its first step in the second functional, once it is predicted to gain under 4 meV more in the first or 8 meV in the second, and that gain is counted. One that runs out of steps may have up to 50 meV left. The size correction (after Kumagai and Oba) uses a static permittivity of 13.2 to 15.1 by axis. Of two sites it is on the one that is lowest at a charge of +1, by 0.43 eV in PBEsol. Its other charges were started only there, and on another site its levels may differ.", "Only the nearest neighbours are listed, so longer bonds may be left out.", "A shallow level's depth isn't the hybrid's own, since the model takes its mass and permittivity from the study in r²SCAN.", "The remaining notes are on the crystal's structure and ground state.", "The gap in r²SCAN+rVV10 is typically 20 to 30% too narrow, by our tests."], "caution": "Some of these results are doubtful; see the notes after them.", "structure": {"cell": {"a": 9.197, "b": 16.824, "c": 7.373, "beta": 122.49}, "sites": [["Sr", "4e", 0, 0.0582, 0.25], ["Sr", "4e", 0, 0.5655, 0.25], ["Sr", "4e", 0, 0.8136, 0.25], ["Si", "8f", 0.1514, 0.3209, 0.3441], ["As", "8f", 0.245, 0.4334, 0.2523], ["As", "8f", 0.2467, 0.1968, 0.2816]], "relaxed_in": "r²SCAN+rVV10", "starting_structure": "a measured one from the Crystallography Open Database"}, "values": {"host_band_gap_eV": 1.49, "stable_charges": [1, 0], "transition_levels": [{"charges": "+1/0", "above_valence_band_eV": 1.47, "below_conduction_band_eV": 0.03, "kind": "shallow donor"}]}, "ground_state": {"method": "r²SCAN+rVV10", "program": "our DFT code", "energy_above_hull_meV_per_atom": 0, "magnetic_order": "none"}, "notes_on_the_results": {"notes": ["VASP then ran HSE06 on three of the defect's structures and on the perfect cell, with the atoms held. Those are the states that were stable in r²SCAN or might become so, and the hybrid hasn't tested any other charge. The valence-band top is the perfect cell's highest level, moved by r²SCAN's step from its k-point to the true top, and the gap of 1.5 eV is HSE06's by our DFT code.", "As the Fermi level rises through the gap, the defect's charge goes from +1 to 0. (+1/0) is shallow: no deeper state of its electron was found, and a hydrogen-like model with a calculated band mass of 0.41 free-electron masses binds it by roughly 0.027 eV. No negative state was found to be stable in the gap (though the crossing (+1/−1) lies only 0.22 eV inside the conduction band).", "Counting from the valence-band top, the study from r²SCAN+rVV10's energies, in the same gap, has (+1/0) shallow, about 0.027 eV from the conduction-band bottom by a hydrogen-like model.", "At a charge of +1, it has 1 Si at 2.39 Å, where As had 1 Si at 2.33 Å.", "In HSE06 some of the charge is in a band at a charge of 0, so that state is left out.", "At a charge of −1 the extra electrons spread widely from each of the search's usual starting structures that settled in PBEsol, whose conduction band lies too low. So three distorted starting structures were relaxed again at a k-point where that band lies 0.11 eV higher. The lowest structure that kept those electrons localised was relaxed in r²SCAN+rVV10 at the usual k-point, and kept them there too.", "These further numbers aren't settled. A state at a charge of 0 isn't counted, since some of the charge is in a band. If it is counted, then by HSE06's own states, at +1, 0 and −1, (+1/0) lies 0.19 eV inside the conduction band. The energy of so spread an electron depends on the cell. At its one k-point, the perfect crystal's lowest empty level lies 0.45 eV above the conduction-band bottom, and the electron gains up to 0.09 eV by exchange with itself."]}, "run_times": {"this_property": ["Our DFT code, r²SCAN single point (18 atoms, 3×3×3 k-mesh): 10 s on 4 vCPUs (AMD EPYC).", "Our DFT code, r²SCAN single point (18 atoms, 90 k-points): 10 s on 16 vCPUs (AMD EPYC).", "Our DFT code, r²SCAN single point with band energies (18 atoms, 3×3×3 k-mesh, bands at 66 k-points): 15 s on 16 vCPUs (AMD EPYC).", "Our DFT code, r²SCAN single point with band energies, 2 runs (18 atoms): 11 s (3×3×3 k-mesh, bands at 5 k-points) and 20 s (40 k-points, bands at 4 k-points) on 4 vCPUs (AMD EPYC).", "Our DFT code, HSE06 single point with band energies (18 atoms, 36 k-points, bands at 5 k-points): 3.0 min on 32 vCPUs (AMD EPYC).", "Our DFT code, r²SCAN DFPT Γ-point phonons, permittivity and Born charges with their ground state (18 atoms, 48 k-points, further k-points of its own for the field's response): 3.0 min on 16 vCPUs (AMD EPYC).", "pydefect, finite-size charge corrections, 13 runs: 2 to 5 s each on 4 vCPUs, summing to 43 s.", "Its runs, timed or not, include those on the perfect crystal, and the semilocal search for the defect's structures."]}}